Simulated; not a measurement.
{"formula": "Li3ScNp2Se6", "space_group": "C2/m", "property": "refractive index and optical absorption", "method": {"name": "r²SCAN by independent particles, moved to HSE06's gap, without excitons, local fields, phonons or spin–orbit coupling", "program": "dft", "known_error": "In our test on PbTe, whose gap spin–orbit coupling nearly closes, this method falsely made it a solar cell of 28% efficiency."}, "notes": ["Spin–orbit coupling, which is left out, splits a partly filled f shell, and may change the gap and this spectrum markedly.", "The onsets share the error of HSE06's gap. We have no test on such magnets, and in our tests on four magnetic dioxides of actinides HSE06 missed the measured gap by 0.3 eV on average.", "Coordinates of k are in the reciprocal axes of the conventional cell.", "The remaining notes are on the crystal's structure and ground state.", "A partly filled 5f shell has several states in r²SCAN, and a calculation can end in one that is up to 0.1 eV per atom above the lowest, with another gap and another ranking of the magnetic orders.", "The ground state's moments on neptunium are the spins alone, without the orbital moments that spin–orbit coupling brings. The real moments on neptunium, and their order, may be quite different, or they may vanish.", "r²SCAN puts the filled 5f levels of neptunium too high and the empty ones too low, so the real gap may be much wider than r²SCAN's.", "The ground state's two gaps alone don't show whether spin–orbit coupling has inverted the bands.", "With spin–orbit coupling a gap in r²SCAN is usually too narrow, unless the bands are inverted, so it needn't be nearer the real one than the gap without.", "r²SCAN can choose the wrong magnetic order, or give one to a crystal that really has none."], "caution": "Some of these results are doubtful; see the notes after them.", "structure": {"cell": {"a": 7.066, "b": 12.299, "c": 6.875, "beta": 109.73}, "sites": [["Li", "2a", 0, 0, 0], ["Li", "4g", 0, 0.343, 0], ["Sc", "2d", 0, 0.5, 0.5], ["Np", "4h", 0, 0.1668, 0.5], ["Se", "4i", 0.2664, 0, 0.7484], ["Se", "8j", 0.2398, 0.3431, 0.7522]], "relaxed_in": "r²SCAN", "starting_structure": "a calculated one from the Alexandria database"}, "values": {"refractive_index_at_long_wavelengths": 2.65, "electronic_permittivity": 7.02, "refractive_index_at_589_nm": 3.04, "refractive_index_at_589_nm_by_polarisation": {"nearly perpendicular to the ab plane": 2.6, "along b": 3.29, "at 8° from a": 3.25}, "birefringence_at_long_wavelengths": 0.415, "birefringence_at_589_nm": 0.686, "abbe_number": null, "onset_of_direct_absorption_at_1_per_μm_eV": 1.69, "onset_above_band_gap_eV": 0.47, "onset_of_direct_absorption_at_10_per_μm_eV": 1.92, "direct_absorption_at_589_nm_per_μm": 14, "efficiency_of_an_ideal_solar_cell_0.5_μm_thick_by_direct_absorption_percent": 19.0}, "ground_state": {"method": "r²SCAN", "program": "dft", "energy_above_hull_meV_per_atom": 20, "magnetic_order": "ferromagnetic", "kind_of_order_is_decided_in_this_method": false}, "notes_on_the_results": {"notes": ["Spin–orbit coupling takes much of r²SCAN's gap, so this spectrum, which lacks it, may be far from the real one.", "Every transition is moved up by 0.92 eV, which makes the least direct gap 1.66 eV, as in HSE06. The band gap in HSE06 is 1.21 eV, and without phonons nothing is absorbed between the two.", "The transition across r²SCAN's least direct gap, at the zone-boundary point k = (0, 1, 0), is weak: its Kane energy 2|p|²/m is 0.82 eV, as a mean over polarisations. The first transition at that point whose mean Kane energy is 1 eV or more lies 2.23 eV higher.", "Some polarisation reaches 1 per μm at 1.66 eV, and at 1.95 eV all of them do, a spread of 0.29 eV. The first polarisation lies along b and the last at 8° from c, 90° apart.", "Up to 9 eV, the mean ε₂, smoothed by 0.1 eV, has peaks of 4.5 at 2.2 eV, 8.4 at 4.2 eV, 6.9 at 5.4 eV and 8.6 at 8.0 eV.", "Light of 589 nm lies above the direct gap, so the index there is the real part of a complex one, which we haven't tested and which can change fast with the wavelength. The mean index doesn't rise from 656 nm to 486, where it is 3.22 and 2.56, so it has no Abbe number.", "Sunlight (AM1.5G) offers 39.4 mA/cm² above the band gap of 1.21 eV, of which a film 500 nm thick on a mirror, with no reflection at its front, absorbs 22.8 by direct transitions. With only the radiative loss of a perfect absorber with that gap, a film's efficiency would be 19.0%. With so indirect a gap a real film also absorbs with a phonon's help, as silicon does, and could be far more efficient. That is as uncertain as the absorption near the edge.", "The shift exceeds the gap that it corrects, so the strength of the absorption near the edge is uncertain. Where that absorption is strong, the index is uncertain too, even at long wavelengths. In a magnet one shift for all transitions is crude, and those within an ion's own shell, which colour many such crystals, are missing. With Np, spin–orbit coupling could lower the edge by anything from almost nothing to about 1.2 eV, and no value from this spectrum is corrected for that. If p, d or f levels of Np form a band edge, spin–orbit coupling mixes them, which can brighten a weak or forbidden transition, though not one that parity forbids, and can shrink the spread between polarisations. r²SCAN misplaces the f levels of Np, so the transitions from or to them are unreliable.", "The remaining notes are on the crystal's structure and ground state.", "The magnetic order is undecided, since the lowest states are too close to rank with confidence.", "The gap depends on the order: in r²SCAN and on the same k-points, another state, with opposed spins and no net moment, has a gap that is 0.22 eV wider."]}, "run_times": {"this_property": ["HSE06 single point with band energies, 2 runs (12 atoms, 3×3×3 k-mesh, bands at 9 k-points, spin-polarised): 8.3 to 24 min each on 16 vCPUs (Intel Xeon).", "PBEsol+U single point, 3 runs (12 atoms, 12 k-points, spin-polarised): 20 s to 2.5 min each on 4 vCPUs (Intel Xeon), summing to 3.9 min.", "PBEsol+U search for the lowest filling of the orbitals (12 atoms, 12 k-points, spin-polarised, light settings): 3.0 min on 4 vCPUs (Intel Xeon).", "r²SCAN single point with independent-particle optics, 2 runs (12 atoms, 160 k-points, spin-polarised): 18 min (1 k-point for the optics, 47 empty bands) and 27 min (82 empty bands, k·p interpolation between the k-points) on 16 vCPUs (Intel Xeon).", "Together these used 21 vCPU-hours."]}}